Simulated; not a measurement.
{"formula": "Pb4(BO3)2(SO4)", "space_group": "P2_1/c", "property": "the gap and the moments in a hybrid functional", "method": {"name": "a hybrid functional, starting from the crystal as relaxed in r²SCAN", "program": "dft", "settings": {"hybrid": "B3LYP"}, "run_in": "B3LYP", "as_run": ["The DFT code calculated the crystal as relaxed in r²SCAN, with no atom moved, in B3LYP, which has 20% exact exchange at every range, with parameters fitted to molecules."], "in_general": "Bands and any moments are made self-consistent in the hybrid from the ground state's magnetic order, with atoms held and without spin–orbit coupling. The less a crystal screens, the more exact exchange it needs. In our tests against 125 nonmagnetic solids' measured gaps, HSE06 was mostly nearer where PBE0 gave under 5 eV, which averaged 0.5 too wide. PBE0 was nearer above. Beyond 6.5 eV both fell short. The DFT code gives the levels and the moments, and our own scripts find the band edges among them.", "caveats": ["Spin–orbit coupling, which is left out, may narrow this gap. In our tests on 186 insulators with lead, pooled over methods from PBE and r²SCAN to hybrids and G₀W₀, it took 0.3 eV off the gap in the median, and up to 1.4."]}, "notes": ["The DFT code calculated the crystal as relaxed in r²SCAN, with no atom moved, in B3LYP, which has 20% exact exchange at every range, with parameters fitted to molecules."], "structure": {"cell": {"a": 6.983, "b": 15.913, "c": 9.572, "beta": 109.64}, "sites": [["Pb", "4e", 0.0023, 0.1816, 0.4241], ["Pb", "4e", 0.138, 0.062, 0.7944], ["Pb", "4e", 0.35, 0.0682, 0.2014], ["Pb", "4e", 0.4535, 0.6718, 0.9118], ["B", "4e", 0.2044, 0.2447, 0.2267], ["B", "4e", 0.267, 0.5025, 1.0003], ["S", "4e", 0.289, 0.6326, 0.5109], ["O", "4e", 0.0594, 0.2015, 0.7439], ["O", "4e", 0.0925, 0.5961, 0.5051], ["O", "4e", 0.1819, 0.5095, 0.8475], ["O", "4e", 0.2316, 0.0676, 0.5736], ["O", "4e", 0.257, 0.2445, 0.1014], ["O", "4e", 0.2835, 0.1828, 0.3337], ["O", "4e", 0.2983, 0.7236, 0.5514], ["O", "4e", 0.3173, 0.624, 0.3649], ["O", "4e", 0.3904, 0.5667, 0.0764], ["O", "4e", 0.4569, 0.5898, 0.6287]], "relaxed_in": "r²SCAN", "starting_structure": "a measured one from the Crystallography Open Database"}, "values": {"band_gap_by_B3LYP_in_eV": 4.66}, "notes_on_the_results": {"notes": ["Band gap (B3LYP): 4.66 eV, indirect, from the zone-boundary point k = (0, 0.5, 0.5) to Γ. The least direct gap is 4.83 eV, at Γ. Spin–orbit coupling, which is left out, may narrow this gap. In our tests on 186 insulators with lead, pooled over methods from PBE and r²SCAN to hybrids and G₀W₀, it took 0.3 eV off the gap in the median, and up to 1.4. r²SCAN's own gap is 3.49 eV, and its least direct gap is 3.62 eV. Here k is in the reciprocal axes of the conventional cell."]}, "run_times": {"this_calculation": ["B3LYP single point with band energies (68 atoms, 6 k-points, bands at 6 k-points): 2.4 min on 32 vCPUs (AMD EPYC)."]}}